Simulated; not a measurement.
{"series": "Core levels after a step on hydroxylated wurtzite ZnO(10-10), with 3.0 terminal OH, 3.0 bridging OH and 3.0 H₂O per nm²: ZrL₄ binds at O–H and loses L as HL", "what_changes": "the ligand L", "about": "These values are gathered from the members' own records, and the series may have further members that aren't given here. A pair of members is compared in the methods that have both. The methods disagree on it if two put it in opposite orders, each by more than any stated margin, and it's otherwise too close to tell if one is within that margin. Signs are counted likewise. A percentage is null where the mean size is within the margin. Agreement between methods doesn't show that they're right.", "quantities": [{"quantity": "Zr 3d5/2 binding energy from the clean face's vacuum level, in eV", "methods_and_checks": ["Plane-wave PAW DFT in VASP 6.6.1, as the difference of total energies with and without a core hole, corrected on a surface for the hole's periodic images. Each functional takes the same structure, which r²SCAN+rVV10 in our DFT code relaxed, mostly from a learned potential's proposal. Each element's binding energies are tied to one measured line, so the functionals' agreement on their size shows little, and it's their changes between members that test them. The runs have a frozen core, and on our test molecules r²SCAN's 2p shifts of Al, Si, P and S were on average 6 to 7% larger than all-electron PySCF's, by up to 0.6 eV, and some metals' were off by as large a share or more. A small shift whose initial- and final-state parts nearly cancel can be off by a larger one. A member with unlike atoms of an element gives the sort that its note names. Unless the quantity names an element, that atom can be of another element from one member to the next, as the one that binds comes first. Outside metals each face has its own zero, its vacuum level, so a change of binding energy between faces includes that of their potentials, and spectra wouldn't show it as it stands. Members can differ in their site and coverage, and their own records have the known errors."], "members": [{"member": "Cl", "note": "3d5/2 of Zr in Cl3Zr, bonded to 3 Cl, and to 3 O of the surface; its own record has a doubt; its sort is unchecked against measurements. Its energy was slow to settle, probably as electrons drifted into a level that the hole pulls down, so every functional's value may include some or all of that transfer.", "r²SCAN": 186.88, "HSE06": 187.03, "PBEsol": 186.39}, {"member": "NMe₂", "note": "3d5/2 of Zr in C6H18N3Zr, bonded to 3 N, and to 2 O of the surface; its sort is unchecked against measurements", "r²SCAN": 185.07, "HSE06": 185.14, "PBEsol": 184.71}], "agreement": {"margin": 0.1, "all methods": {"on_each_member's_sign": {"agree": 2, "disagree": 0}, "on_each_pair's_order": {"agree": 1, "disagree": 0}}, "HSE06 against r²SCAN": {"on_each_member's_sign": {"agree": 2, "disagree": 0}, "on_each_pair's_order": {"agree": 1, "disagree": 0}, "mean_difference": 0.11, "mean_absolute_difference_as_percent_of_the_mean_size": 0.1, "mean_absolute_difference_in_changes_between_members_as_percent_of_their_mean_size": 4.4}, "PBEsol against r²SCAN": {"on_each_member's_sign": {"agree": 2, "disagree": 0}, "on_each_pair's_order": {"agree": 1, "disagree": 0}, "mean_difference": -0.425, "mean_absolute_difference_as_percent_of_the_mean_size": 0.2, "mean_absolute_difference_in_changes_between_members_as_percent_of_their_mean_size": 7.2}}}, {"quantity": "shift from the substrate's own line, of a surface atom that the species has changed, in eV", "methods_and_checks": ["Plane-wave PAW DFT in VASP 6.6.1, as the difference of total energies with and without a core hole, corrected on a surface for the hole's periodic images. Each functional takes the same structure, which r²SCAN+rVV10 in our DFT code relaxed, mostly from a learned potential's proposal. Each element's binding energies are tied to one measured line, so the functionals' agreement on their size shows little, and it's their changes between members that test them. The runs have a frozen core, and on our test molecules r²SCAN's 2p shifts of Al, Si, P and S were on average 6 to 7% larger than all-electron PySCF's, by up to 0.6 eV, and some metals' were off by as large a share or more. A small shift whose initial- and final-state parts nearly cancel can be off by a larger one. A member with unlike atoms of an element gives the sort that its note names. Unless the quantity names an element, that atom can be of another element from one member to the next, as the one that binds comes first. Outside metals each face has its own zero, its vacuum level, so a change of binding energy between faces includes that of their potentials, and spectra wouldn't show it as it stands. Members can differ in their site and coverage, and their own records have the known errors."], "members": [{"member": "Cl", "note": "1s of surface O bonded to H and Zn, and to Zr of the species; its own record has a doubt; its sort is unchecked against measurements", "r²SCAN": 0.98, "HSE06": 1.02, "PBEsol": 0.84}, {"member": "NMe₂", "note": "1s of surface O bonded to H and Zn, and to Zr of the species; the mean of 1 at 0.51 and 1 at 1.53 in r²SCAN; its sort is unchecked against measurements", "r²SCAN": 1.02, "HSE06": 1.06, "PBEsol": 0.91}], "agreement": {"margin": 0.1, "all methods": {"on_each_member's_sign": {"agree": 2, "disagree": 0}, "on_each_pair's_order": {"agree": 0, "disagree": 0, "too_close_to_tell": 1}}, "HSE06 against r²SCAN": {"on_each_member's_sign": {"agree": 2, "disagree": 0}, "on_each_pair's_order": {"agree": 0, "disagree": 0, "too_close_to_tell": 1}, "mean_difference": 0.04, "mean_absolute_difference_as_percent_of_the_mean_size": 4.0, "mean_absolute_difference_in_changes_between_members_as_percent_of_their_mean_size": null}, "PBEsol against r²SCAN": {"on_each_member's_sign": {"agree": 2, "disagree": 0}, "on_each_pair's_order": {"agree": 0, "disagree": 0, "too_close_to_tell": 1}, "mean_difference": -0.125, "mean_absolute_difference_as_percent_of_the_mean_size": 12.5, "mean_absolute_difference_in_changes_between_members_as_percent_of_their_mean_size": null}}}]}